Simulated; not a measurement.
{"material": "amorphous Nd₀.₅Zr₀.₅O₁.₅N₀.₁₇ on GaN", "family": "amorphous insulators on GaN and silicon carbide", "design": {"channel": "GaN", "host": "Nd", "guest": "Zr", "share": 0.5, "nitrogen": 0.1}, "what": "one periodic stack of amorphous Nd₀.₅Zr₀.₅O₁.₅N₀.₁₇ and GaN(0001), with two interfaces", "formula": "Ga120Nd19Zr19H18N127O65", "method": "Quenched from the melt with the learned potential PET-MAD, and partly relaxed in r²SCAN (our DFT code) with the channel's inner planes held. The barriers use this stack's line-up, HSE06 edges for the channel, and dielectric-dependent PBE0 edges for the vibrating glass. The channel is two mirrored halves, whose backs are capped with hydrogen and face each other across a gap.", "check_against_measurements": {"summary": "Barriers for holes were compared with 18 photoemission values from three groups, mostly of simple oxides on GaN. A change of insulator within one group's values was 0.63 eV off, against 1.03 eV for predicting no change, but among the metal oxides alone it was hardly better than predicting no change. Barriers for electrons failed the same check (1.6 eV off, no better than no change), and oxynitrides, the interface's own dipole and the other properties are unchecked.", "properties": {"barrier for holes": {"bar": "missed, with an error in a change of 0.63 eV, where 0.5 was allowed and predicting no change gives 1.03", "least_change_taken_as_resolved": "0.65 eV"}}, "failed": {"barrier for electrons": "an error in a change of 1.63 eV, against a bar of 0.50 and 1.60 for predicting no change"}}, "known_limit": "Against 12 measured cases on GaN and SiC, ten of this method's conduction edges were within about 0.8 eV, as often high as low. MgO's was about 3 eV too low, and that of an oxide of Al and Ti 1.5 eV too high. So a change in the barrier for electrons between insulators was no better than predicting none. Where our DFT code holds a lanthanide's 4f shell in the core, it uses pslibrary's PAW files with an added f projector. That projector was set by agreement with VASP, so a repeat in VASP isn't wholly independent.", "caveats": ["The learned potential treated Nd as La. DFT has Nd with its 4f shell in the core, so the edges leave out any 4f levels.", "By our own rule, a cell is partly crystallised if its cations' strongest Bragg peak is over half a perfect crystal's. Glassy ones have 0.15 to 0.4 of it, and some lie between.", "The hybrid's gaps of these glasses can miss those of real films by about 2 eV either way. Silica's is 9.9 eV against a measured 8.9 (Afanas'ev and Stesmans, 2000), and MgO's barriers on GaN are 2.3 eV for holes and 0.1 for electrons, against a measured 1.2 and 2.8 (Supardan and colleagues, 2019)."], "against_photoemission": "This very pair wasn't compared. In the check's ZrO₂ on GaN, the insulator's conduction edge over the channel's valence edge is 0.32 eV below one group's measured value, and the barrier for holes is 0.75 eV above one group's measured value. Nitrogen moves the valence edge, and this design may miss by another amount.", "quench_ps": 13.8, "partly_crystallised": false, "strongest_bragg_peak_of_the_cations": 0.204, "barriers_ev": {"electrons": 1.091, "holes": 0.608}, "r2scan_gap_at_one_k_point_ev": 2.134, "largest_force_left_ev_angstrom": 0.156, "structure_from_learned_potential": {"lattice_angstrom": [[9.567, 5.524, 0.0], [-9.567, 5.524, 0.0], [0.0, 0.0, 46.557]], "sites_fractional": [["Ga", 0.007, 0.509, 0.6024], ["Ga", 0.1779, 0.8358, 0.6031], ["Ga", 0.0067, 0.0, 0.6065], ["Ga", 0.1621, 0.3272, 0.6027], ["Ga", 0.3435, 0.6589, 0.6006], ["Ga", 0.3394, 0.1688, 0.6058], ["Ga", 0.4936, 0.4923, 0.5908], ["Ga", 0.676, 0.8175, 0.6022], ["Ga", 0.5077, 0.9967, 0.6037], ["Ga", 0.6725, 0.3479, 0.6031], ["Ga", 0.8239, 0.6735, 0.6036], ["Ga", 0.8343, 0.1715, 0.6047], ["N", 0.179, 0.6703, 0.5888], ["N", 0.3424, 0.004, 0.5902], ["N", 0.1697, 0.1634, 0.5902], ["N", 0.3251, 0.488, 0.586], ["N", 0.5114, 0.8316, 0.5892], ["N", 0.5, 0.3286, 0.5875], ["N", 0.6604, 0.6564, 0.584], ["N", 0.8371, 1.0, 0.5914], ["N", 0.6681, 0.1729, 0.5903], ["N", 0.84, 0.5123, 0.5896], ["N", 0.0051, 0.8336, 0.5909], ["N", 0.9996, 0.3358, 0.5889], ["Ga", 0.1677, 0.6674, 0.5468], ["Ga", 0.3347, 0.0008, 0.5477], ["Ga", 0.167, 0.1656, 0.5479], ["Ga", 0.3295, 0.4985, 0.5445], ["Ga", 0.502, 0.834, 0.547], ["Ga", 0.4998, 0.329, 0.5455], ["Ga", 0.6683, 0.668, 0.5435], ["Ga", 0.8349, 0.0011, 0.5481], ["Ga", 0.6671, 0.1673, 0.5478], ["Ga", 0.8343, 0.502, 0.5473], ["Ga", 0.0011, 0.834, 0.548], ["Ga", 0.9995, 0.3334, 0.5472], ["N", 0.0, 0.5, 0.5331], ["N", 0.1667, 0.8333, 0.5331], ["N", 0.0, 0.0, 0.5331], ["N", 0.1667, 0.3333, 0.5331], ["N", 0.3333, 0.6667, 0.5331], ["N", 0.3333, 0.1667, 0.5331], ["N", 0.5, 0.5, 0.5331], ["N", 0.6667, 0.8333, 0.5331], ["N", 0.5, 0.0, 0.5331], ["N", 0.6667, 0.3333, 0.5331], ["N", 0.8333, 0.6667, 0.5331], ["N", 0.8333, 0.1667, 0.5331], ["Ga", 0.0, 0.5, 0.4911], ["Ga", 0.1667, 0.8333, 0.4911], ["Ga", 0.0, 0.0, 0.4911], ["Ga", 0.1667, 0.3333, 0.4911], ["Ga", 0.3333, 0.6667, 0.4911], ["Ga", 0.3333, 0.1667, 0.4911], ["Ga", 0.5, 0.5, 0.4911], ["Ga", 0.6667, 0.8333, 0.4911], ["Ga", 0.5, 0.0, 0.4911], ["Ga", 0.6667, 0.3333, 0.4911], ["Ga", 0.8333, 0.6667, 0.4911], ["Ga", 0.8333, 0.1667, 0.4911], ["N", 0.1667, 0.6667, 0.4773], ["N", 0.3333, 1.0, 0.4773], ["N", 0.1667, 0.1667, 0.4773], ["N", 0.3333, 0.5, 0.4773], ["N", 0.5, 0.8333, 0.4773], ["N", 0.5, 0.3333, 0.4773], ["N", 0.6667, 0.6667, 0.4773], ["N", 0.8333, 1.0, 0.4773], ["N", 0.6667, 0.1667, 0.4773], ["N", 0.8333, 0.5, 0.4773], ["N", 0.0, 0.8333, 0.4773], ["N", 1.0, 0.3333, 0.4773], ["Ga", 0.1667, 0.6667, 0.4353], ["Ga", 0.3333, 1.0, 0.4353], ["Ga", 0.1667, 0.1667, 0.4353], ["Ga", 0.3333, 0.5, 0.4353], ["Ga", 0.5, 0.8333, 0.4353], ["Ga", 0.5, 0.3333, 0.4353], ["Ga", 0.6667, 0.6667, 0.4353], ["Ga", 0.8333, 1.0, 0.4353], ["Ga", 0.6667, 0.1667, 0.4353], ["Ga", 0.8333, 0.5, 0.4353], ["Ga", 0.0, 0.8333, 0.4353], ["Ga", 1.0, 0.3333, 0.4353], ["N", 0.0, 0.5, 0.4215], ["N", 0.1667, 0.8333, 0.4215], ["N", 0.0, 0.0, 0.4215], ["N", 0.1667, 0.3333, 0.4215], ["N", 0.3333, 0.6667, 0.4215], ["N", 0.3333, 0.1667, 0.4215], ["N", 0.5, 0.5, 0.4215], ["N", 0.6667, 0.8333, 0.4215], ["N", 0.5, 0.0, 0.4215], ["N", 0.6667, 0.3333, 0.4215], ["N", 0.8333, 0.6667, 0.4215], ["N", 0.8333, 0.1667, 0.4215], ["Ga", 0.0, 0.5, 0.3795], ["Ga", 0.1667, 0.8333, 0.3795], ["Ga", 0.0, 0.0, 0.3795], ["Ga", 0.1667, 0.3333, 0.3795], ["Ga", 0.3333, 0.6667, 0.3795], ["Ga", 0.3333, 0.1667, 0.3795], ["Ga", 0.5, 0.5, 0.3795], ["Ga", 0.6667, 0.8333, 0.3795], ["Ga", 0.5, 0.0, 0.3795], ["Ga", 0.6667, 0.3333, 0.3795], ["Ga", 0.8333, 0.6667, 0.3795], ["Ga", 0.8333, 0.1667, 0.3795], ["N", 0.1667, 0.6667, 0.3658], ["N", 0.3333, 1.0, 0.3658], ["N", 0.1667, 0.1667, 0.3658], ["N", 0.3333, 0.5, 0.3658], ["N", 0.5, 0.8333, 0.3658], ["N", 0.5, 0.3333, 0.3658], ["N", 0.6667, 0.6667, 0.3658], ["N", 0.8333, 1.0, 0.3658], ["N", 0.6667, 0.1667, 0.3658], ["N", 0.8333, 0.5, 0.3658], ["N", 0.0, 0.8333, 0.3658], ["N", 1.0, 0.3333, 0.3658], ["H", 0.3333, 1.0, 0.3439], ["H", 0.1667, 0.1667, 0.3439], ["H", 0.3333, 0.5, 0.3439], ["H", 0.5, 0.8333, 0.3439], ["H", 0.6667, 0.6667, 0.3439], ["H", 0.6667, 0.1667, 0.3439], ["H", 0.8333, 0.5, 0.3439], ["H", 0.0, 0.8333, 0.3439], ["H", 1.0, 0.3333, 0.3439], ["Ga", 0.0009, 0.4993, 0.9984], ["Ga", 0.1646, 0.8296, 0.0005], ["Ga", 0.0009, 0.9969, 0.9985], ["Ga", 0.1649, 0.3309, 0.0008], ["Ga", 0.3318, 0.6633, 0.0004], ["Ga", 0.3345, 0.162, 0.0033], ["Ga", 0.4973, 0.4949, 0.0033], ["Ga", 0.6627, 0.8289, 0.0009], ["Ga", 0.499, 1.0, 0.0001], ["Ga", 0.6661, 0.3322, 0.9987], ["Ga", 0.8291, 0.6658, 0.9998], ["Ga", 0.8321, 0.1692, 0.9987], ["N", 0.165, 0.6633, 0.0136], ["N", 0.3319, 0.9945, 0.0148], ["N", 0.1652, 0.1639, 0.0137], ["N", 0.3304, 0.4962, 0.0145], ["N", 0.4993, 0.8331, 0.0139], ["N", 0.5014, 0.3303, 0.015], ["N", 0.6634, 0.6644, 0.0145], ["N", 0.832, 0.9991, 0.0124], ["N", 0.6658, 0.1657, 0.0136], ["N", 0.8339, 0.4999, 0.0125], ["N", 0.9973, 0.8308, 0.0135], ["N", 0.9995, 0.3328, 0.0133], ["Ga", 0.1661, 0.6659, 0.0555], ["Ga", 0.3334, 0.9986, 0.0563], ["Ga", 0.1658, 0.166, 0.0558], ["Ga", 0.3326, 0.4997, 0.0563], ["Ga", 0.5001, 0.8337, 0.0558], ["Ga", 0.5012, 0.3329, 0.0565], ["Ga", 0.667, 0.667, 0.0563], ["Ga", 0.8336, 0.0004, 0.055], ["Ga", 0.6667, 0.1666, 0.0554], ["Ga", 0.8337, 0.4998, 0.055], ["Ga", 0.9997, 0.8333, 0.0555], ["Ga", 0.9996, 0.3335, 0.0555], ["N", 0.0, 0.5, 0.0695], ["N", 0.1667, 0.8333, 0.0695], ["N", 0.0, 0.0, 0.0695], ["N", 0.1667, 0.3333, 0.0695], ["N", 0.3333, 0.6667, 0.0695], ["N", 0.3333, 0.1667, 0.0695], ["N", 0.5, 0.5, 0.0695], ["N", 0.6667, 0.8333, 0.0695], ["N", 0.5, 0.0, 0.0695], ["N", 0.6667, 0.3333, 0.0695], ["N", 0.8333, 0.6667, 0.0695], ["N", 0.8333, 0.1667, 0.0695], ["Ga", 0.0, 0.5, 0.1116], ["Ga", 0.1667, 0.8333, 0.1116], ["Ga", 0.0, 0.0, 0.1116], ["Ga", 0.1667, 0.3333, 0.1116], ["Ga", 0.3333, 0.6667, 0.1116], ["Ga", 0.3333, 0.1667, 0.1116], ["Ga", 0.5, 0.5, 0.1116], ["Ga", 0.6667, 0.8333, 0.1116], ["Ga", 0.5, 0.0, 0.1116], ["Ga", 0.6667, 0.3333, 0.1116], ["Ga", 0.8333, 0.6667, 0.1116], ["Ga", 0.8333, 0.1667, 0.1116], ["N", 0.1667, 0.6667, 0.1253], ["N", 0.3333, 1.0, 0.1253], ["N", 0.1667, 0.1667, 0.1253], ["N", 0.3333, 0.5, 0.1253], ["N", 0.5, 0.8333, 0.1253], ["N", 0.5, 0.3333, 0.1253], ["N", 0.6667, 0.6667, 0.1253], ["N", 0.8333, 1.0, 0.1253], ["N", 0.6667, 0.1667, 0.1253], ["N", 0.8333, 0.5, 0.1253], ["N", 0.0, 0.8333, 0.1253], ["N", 1.0, 0.3333, 0.1253], ["Ga", 0.1667, 0.6667, 0.1674], ["Ga", 0.3333, 1.0, 0.1674], ["Ga", 0.1667, 0.1667, 0.1674], ["Ga", 0.3333, 0.5, 0.1674], ["Ga", 0.5, 0.8333, 0.1674], ["Ga", 0.5, 0.3333, 0.1674], ["Ga", 0.6667, 0.6667, 0.1674], ["Ga", 0.8333, 1.0, 0.1674], ["Ga", 0.6667, 0.1667, 0.1674], ["Ga", 0.8333, 0.5, 0.1674], ["Ga", 0.0, 0.8333, 0.1674], ["Ga", 1.0, 0.3333, 0.1674], ["N", 0.0, 0.5, 0.1811], ["N", 0.1667, 0.8333, 0.1811], ["N", 0.0, 0.0, 0.1811], ["N", 0.1667, 0.3333, 0.1811], ["N", 0.3333, 0.6667, 0.1811], ["N", 0.3333, 0.1667, 0.1811], ["N", 0.5, 0.5, 0.1811], ["N", 0.6667, 0.8333, 0.1811], ["N", 0.5, 0.0, 0.1811], ["N", 0.6667, 0.3333, 0.1811], ["N", 0.8333, 0.6667, 0.1811], ["N", 0.8333, 0.1667, 0.1811], ["Ga", 0.0, 0.5, 0.2231], ["Ga", 0.1667, 0.8333, 0.2231], ["Ga", 0.0, 0.0, 0.2231], ["Ga", 0.1667, 0.3333, 0.2231], ["Ga", 0.3333, 0.6667, 0.2231], ["Ga", 0.3333, 0.1667, 0.2231], ["Ga", 0.5, 0.5, 0.2231], ["Ga", 0.6667, 0.8333, 0.2231], ["Ga", 0.5, 0.0, 0.2231], ["Ga", 0.6667, 0.3333, 0.2231], ["Ga", 0.8333, 0.6667, 0.2231], ["Ga", 0.8333, 0.1667, 0.2231], ["N", 0.1667, 0.6667, 0.2369], ["N", 0.3333, 1.0, 0.2369], ["N", 0.1667, 0.1667, 0.2369], ["N", 0.3333, 0.5, 0.2369], ["N", 0.5, 0.8333, 0.2369], ["N", 0.5, 0.3333, 0.2369], ["N", 0.6667, 0.6667, 0.2369], ["N", 0.8333, 1.0, 0.2369], ["N", 0.6667, 0.1667, 0.2369], ["N", 0.8333, 0.5, 0.2369], ["N", 0.0, 0.8333, 0.2369], ["N", 1.0, 0.3333, 0.2369], ["H", 0.3333, 1.0, 0.2588], ["H", 0.1667, 0.1667, 0.2588], ["H", 0.3333, 0.5, 0.2588], ["H", 0.5, 0.8333, 0.2588], ["H", 0.6667, 0.6667, 0.2588], ["H", 0.6667, 0.1667, 0.2588], ["H", 0.8333, 0.5, 0.2588], ["H", 0.0, 0.8333, 0.2588], ["H", 1.0, 0.3333, 0.2588], ["O", 0.3886, 0.6858, 0.795], ["Zr", 0.9269, 0.4613, 0.7825], ["Zr", 0.6674, 0.1931, 0.931], ["Zr", 0.6249, 0.6222, 0.9354], ["Nd", 0.2, 0.1955, 0.6754], ["Nd", 0.9622, 0.6537, 0.9286], ["O", 0.6654, 0.3196, 0.9596], ["Nd", 0.6148, 0.7084, 0.8029], ["O", 0.4383, 0.4413, 0.9098], ["O", 0.3008, 0.3153, 0.8631], ["O", 0.8387, 0.3359, 0.6919], ["Nd", 0.6286, 0.2002, 0.6663], ["Zr", 0.0419, 0.0095, 0.8992], ["O", 0.3853, 0.1507, 0.8127], ["O", 0.802, 0.7682, 0.8366], ["O", 0.0834, 0.8883, 0.7105], ["O", 0.5896, 0.3022, 0.8527], ["O", 0.3349, 0.8458, 0.9128], ["N", 0.7601, 0.7464, 0.6363], ["O", 0.3534, 0.6696, 0.9619], ["Zr", 0.538, 0.4786, 0.7368], ["O", 0.9891, 0.9959, 0.9589], ["O", 0.391, 0.9644, 0.7569], ["N", 0.0943, 0.3308, 0.6998], ["O", 0.0206, 0.0041, 0.6475], ["N", 0.4038, 0.4412, 0.704], ["O", 0.4973, 0.2841, 0.7545], ["O", 0.2458, 0.1405, 0.9126], ["O", 0.486, 0.1362, 0.9101], ["O", 0.1993, 0.8394, 0.6429], ["Nd", 0.9156, 0.1986, 0.734], ["O", 0.2694, 0.9026, 0.8437], ["O", 0.3278, 0.6948, 0.716], ["Nd", 0.6988, 0.5466, 0.8602], ["O", 0.3406, 0.1574, 0.9635], ["O", 0.0375, 0.6284, 0.6995], ["Nd", 0.6718, 0.868, 0.8728], ["O", 0.8345, 0.8726, 0.9061], ["O", 0.1835, 0.2752, 0.8013], ["N", 0.8375, 0.1815, 0.9576], ["O", 0.6578, 0.8181, 0.9593], ["O", 0.1737, 0.3314, 0.9594], ["O", 0.9109, 0.1737, 0.8425], ["Nd", 0.0009, 0.7713, 0.6663], ["O", 0.9444, 0.618, 0.8672], ["Zr", 0.2238, 0.495, 0.7938], ["Zr", 0.256, 0.4847, 0.723], ["O", 0.0892, 0.0384, 0.8565], ["O", 0.0321, 0.532, 0.6417], ["Zr", 0.9974, 0.3599, 0.6631], ["O", 0.8187, 0.9675, 0.7118], ["O", 0.1832, 0.448, 0.8405], ["O", 0.8123, 0.4311, 0.8174], ["O", 0.6651, 0.3938, 0.6412], ["O", 0.6221, 0.0739, 0.7158], ["O", 0.5732, 0.7737, 0.6828], ["Nd", 0.9688, 0.4311, 0.8601], ["O", 0.9372, 0.2813, 0.787], ["O", 0.7831, 0.3364, 0.7482], ["Zr", 0.2955, 0.9838, 0.9336], ["O", 0.1566, 0.4587, 0.8989], ["Zr", 0.8278, 0.0039, 0.9413], ["Nd", 0.1679, 0.7647, 0.74], ["O", 0.9887, 0.1558, 0.9121], ["Zr", 0.8508, 0.493, 0.7168], ["Nd", 0.9175, 0.8724, 0.7456], ["Zr", 0.5732, 0.1506, 0.7503], ["Nd", 0.2492, 0.1471, 0.7719], ["Zr", 0.7796, 0.0977, 0.8053], ["O", 0.4916, 0.9992, 0.9593], ["O", 0.5913, 0.4868, 0.8055], ["Nd", 0.0414, 0.804, 0.8312], ["O", 0.5215, 0.9779, 0.6435], ["N", 0.697, 0.5302, 0.7053], ["Nd", 0.3522, 0.7647, 0.6652], ["O", 0.6199, 0.9267, 0.8279], ["O", 0.73, 0.5757, 0.9083], ["O", 0.0619, 0.1122, 0.7456], ["O", 0.0133, 0.4977, 0.958], ["O", 0.3908, 0.6302, 0.6373], ["N", 0.6268, 0.1413, 0.792], ["O", 0.1624, 0.8343, 0.9612], ["Zr", 0.4672, 0.8203, 0.9357], ["O", 0.0964, 0.9008, 0.7809], ["O", 0.0995, 0.5927, 0.8058], ["Zr", 0.0147, 0.345, 0.9328], ["Nd", 0.4091, 0.9138, 0.808], ["Zr", 0.3249, 0.305, 0.9414], ["Nd", 0.566, 0.5483, 0.6639], ["Zr", 0.3472, 0.504, 0.8793], ["O", 0.8526, 0.3374, 0.9077], ["Zr", 0.1196, 0.2332, 0.8403], ["O", 0.1082, 0.8757, 0.9076], ["O", 0.51, 0.6279, 0.8535], ["O", 0.1197, 0.4935, 0.7555], ["Zr", 0.5866, 0.3059, 0.8101], ["O", 0.4918, 0.4729, 0.9634], ["O", 0.1477, 0.3216, 0.6422], ["Nd", 0.7811, 0.9535, 0.6626], ["O", 0.9312, 0.6146, 0.755], ["O", 0.7708, 0.9654, 0.775], ["N", 0.8289, 0.185, 0.6453], ["O", 0.5163, 0.7, 0.9082], ["Nd", 0.3673, 0.1302, 0.8666], ["O", 0.6405, 0.6831, 0.7513], ["O", 0.6608, 0.995, 0.9143], ["Nd", 0.5797, 0.8396, 0.7289], ["O", 0.3627, 0.2063, 0.6447], ["O", 0.3449, 0.4597, 0.7604], ["O", 0.8026, 0.6639, 0.9603]]}, "structure_after_r2scan": {"lattice_angstrom": [[9.567, 5.524, 0.0], [-9.567, 5.524, 0.0], [0.0, 0.0, 46.557]], "sites_fractional": [["Ga", 0.0037, 0.5091, 0.6022], ["Ga", 0.1768, 0.8369, 0.6039], ["Ga", 0.0088, 0.0013, 0.6072], ["Ga", 0.1614, 0.3298, 0.6029], ["Ga", 0.3386, 0.66, 0.6014], ["Ga", 0.3396, 0.1773, 0.6066], ["Ga", 0.4938, 0.4951, 0.592], ["Ga", 0.6716, 0.8202, 0.6016], ["Ga", 0.5044, 0.9997, 0.6037], ["Ga", 0.6715, 0.3443, 0.6037], ["Ga", 0.8246, 0.6737, 0.6047], ["Ga", 0.8338, 0.1708, 0.606], ["N", 0.1758, 0.671, 0.5887], ["N", 0.3399, 0.0083, 0.5907], ["N", 0.1687, 0.1658, 0.5903], ["N", 0.3256, 0.4907, 0.5864], ["N", 0.5077, 0.833, 0.5894], ["N", 0.502, 0.3322, 0.5877], ["N", 0.6613, 0.6595, 0.5848], ["N", 0.837, 0.999, 0.5922], ["N", 0.6685, 0.1721, 0.5903], ["N", 0.8361, 0.5107, 0.5896], ["N", 0.0044, 0.8344, 0.591], ["N", 0.9976, 0.3358, 0.5891], ["Ga", 0.1674, 0.6676, 0.547], ["Ga", 0.3342, 0.0016, 0.5482], ["Ga", 0.1669, 0.1658, 0.5481], ["Ga", 0.3296, 0.4987, 0.545], ["Ga", 0.5014, 0.8341, 0.5472], ["Ga", 0.5, 0.3297, 0.5459], ["Ga", 0.6684, 0.6678, 0.5441], ["Ga", 0.8353, 0.0013, 0.5484], ["Ga", 0.6674, 0.1674, 0.548], ["Ga", 0.8336, 0.5019, 0.5476], ["Ga", 0.001, 0.834, 0.5484], ["Ga", 0.999, 0.3334, 0.5475], ["N", 0.0, 0.5, 0.5331], ["N", 0.1667, 0.8333, 0.5331], ["N", 0.0, 0.0, 0.5331], ["N", 0.1667, 0.3333, 0.5331], ["N", 0.3333, 0.6667, 0.5331], ["N", 0.3333, 0.1667, 0.5331], ["N", 0.5, 0.5, 0.5331], ["N", 0.6667, 0.8333, 0.5331], ["N", 0.5, 0.0, 0.5331], ["N", 0.6667, 0.3333, 0.5331], ["N", 0.8333, 0.6667, 0.5331], ["N", 0.8333, 0.1667, 0.5331], ["Ga", 0.0, 0.5, 0.4911], ["Ga", 0.1667, 0.8333, 0.4911], ["Ga", 0.0, 0.0, 0.4911], ["Ga", 0.1667, 0.3333, 0.4911], ["Ga", 0.3333, 0.6667, 0.4911], ["Ga", 0.3333, 0.1667, 0.4911], ["Ga", 0.5, 0.5, 0.4911], ["Ga", 0.6667, 0.8333, 0.4911], ["Ga", 0.5, 0.0, 0.4911], ["Ga", 0.6667, 0.3333, 0.4911], ["Ga", 0.8333, 0.6667, 0.4911], ["Ga", 0.8333, 0.1667, 0.4911], ["N", 0.1667, 0.6667, 0.4773], ["N", 0.3333, 1.0, 0.4773], ["N", 0.1667, 0.1667, 0.4773], ["N", 0.3333, 0.5, 0.4773], ["N", 0.5, 0.8333, 0.4773], ["N", 0.5, 0.3333, 0.4773], ["N", 0.6667, 0.6667, 0.4773], ["N", 0.8333, 1.0, 0.4773], ["N", 0.6667, 0.1667, 0.4773], ["N", 0.8333, 0.5, 0.4773], ["N", 0.0, 0.8333, 0.4773], ["N", 1.0, 0.3333, 0.4773], ["Ga", 0.1667, 0.6667, 0.4353], ["Ga", 0.3333, 1.0, 0.4353], ["Ga", 0.1667, 0.1667, 0.4353], ["Ga", 0.3333, 0.5, 0.4353], ["Ga", 0.5, 0.8333, 0.4353], ["Ga", 0.5, 0.3333, 0.4353], ["Ga", 0.6667, 0.6667, 0.4353], ["Ga", 0.8333, 1.0, 0.4353], ["Ga", 0.6667, 0.1667, 0.4353], ["Ga", 0.8333, 0.5, 0.4353], ["Ga", 0.0, 0.8333, 0.4353], ["Ga", 1.0, 0.3333, 0.4353], ["N", 0.0, 0.5, 0.4215], ["N", 0.1667, 0.8333, 0.4215], ["N", 0.0, 0.0, 0.4215], ["N", 0.1667, 0.3333, 0.4215], ["N", 0.3333, 0.6667, 0.4215], ["N", 0.3333, 0.1667, 0.4215], ["N", 0.5, 0.5, 0.4215], ["N", 0.6667, 0.8333, 0.4215], ["N", 0.5, 0.0, 0.4215], ["N", 0.6667, 0.3333, 0.4215], ["N", 0.8333, 0.6667, 0.4215], ["N", 0.8333, 0.1667, 0.4215], ["Ga", 0.0, 0.5, 0.3795], ["Ga", 0.1667, 0.8333, 0.3795], ["Ga", 0.0, 0.0, 0.3795], ["Ga", 0.1667, 0.3333, 0.3795], ["Ga", 0.3333, 0.6667, 0.3795], ["Ga", 0.3333, 0.1667, 0.3795], ["Ga", 0.5, 0.5, 0.3795], ["Ga", 0.6667, 0.8333, 0.3795], ["Ga", 0.5, 0.0, 0.3795], ["Ga", 0.6667, 0.3333, 0.3795], ["Ga", 0.8333, 0.6667, 0.3795], ["Ga", 0.8333, 0.1667, 0.3795], ["N", 0.1667, 0.6667, 0.3658], ["N", 0.3333, 1.0, 0.3658], ["N", 0.1667, 0.1667, 0.3658], ["N", 0.3333, 0.5, 0.3658], ["N", 0.5, 0.8333, 0.3658], ["N", 0.5, 0.3333, 0.3658], ["N", 0.6667, 0.6667, 0.3658], ["N", 0.8333, 1.0, 0.3658], ["N", 0.6667, 0.1667, 0.3658], ["N", 0.8333, 0.5, 0.3658], ["N", 0.0, 0.8333, 0.3658], ["N", 1.0, 0.3333, 0.3658], ["H", 0.3333, 1.0, 0.3439], ["H", 0.1667, 0.1667, 0.3439], ["H", 0.3333, 0.5, 0.3439], ["H", 0.5, 0.8333, 0.3439], ["H", 0.6667, 0.6667, 0.3439], ["H", 0.6667, 0.1667, 0.3439], ["H", 0.8333, 0.5, 0.3439], ["H", 0.0, 0.8333, 0.3439], ["H", 1.0, 0.3333, 0.3439], ["Ga", 0.0013, 0.5023, 0.9977], ["Ga", 0.1643, 0.8321, 1.0], ["Ga", 0.9997, 0.999, 0.9983], ["Ga", 0.165, 0.3335, 0.0001], ["Ga", 0.3328, 0.6658, 0.0], ["Ga", 0.3341, 0.1641, 0.0026], ["Ga", 0.4978, 0.4969, 0.0031], ["Ga", 0.6634, 0.8316, 0.0002], ["Ga", 0.4985, 0.0017, 0.9995], ["Ga", 0.6655, 0.3332, 0.9981], ["Ga", 0.8288, 0.6674, 0.9998], ["Ga", 0.8322, 0.1724, 0.9977], ["N", 0.1656, 0.6659, 0.0133], ["N", 0.3317, 0.9968, 0.0144], ["N", 0.1652, 0.1663, 0.0134], ["N", 0.3308, 0.4983, 0.0143], ["N", 0.4999, 0.8354, 0.0136], ["N", 0.5013, 0.3317, 0.0148], ["N", 0.6634, 0.6668, 0.0144], ["N", 0.8318, 0.0018, 0.0123], ["N", 0.6654, 0.1673, 0.0132], ["N", 0.8335, 0.5009, 0.0123], ["N", 0.9971, 0.8329, 0.0135], ["N", 0.9999, 0.3357, 0.0129], ["Ga", 0.1661, 0.6662, 0.0552], ["Ga", 0.3333, 0.9989, 0.056], ["Ga", 0.1658, 0.1664, 0.0556], ["Ga", 0.3324, 0.4998, 0.056], ["Ga", 0.5002, 0.8341, 0.0555], ["Ga", 0.5012, 0.3329, 0.0562], ["Ga", 0.6669, 0.6674, 0.0561], ["Ga", 0.8333, 0.0009, 0.0548], ["Ga", 0.6667, 0.1668, 0.0551], ["Ga", 0.8336, 0.4998, 0.0547], ["Ga", 0.9997, 0.8336, 0.0553], ["Ga", 0.9996, 0.3338, 0.0551], ["N", 0.0, 0.5, 0.0695], ["N", 0.1667, 0.8333, 0.0695], ["N", 0.0, 0.0, 0.0695], ["N", 0.1667, 0.3333, 0.0695], ["N", 0.3333, 0.6667, 0.0695], ["N", 0.3333, 0.1667, 0.0695], ["N", 0.5, 0.5, 0.0695], ["N", 0.6667, 0.8333, 0.0695], ["N", 0.5, 0.0, 0.0695], ["N", 0.6667, 0.3333, 0.0695], ["N", 0.8333, 0.6667, 0.0695], ["N", 0.8333, 0.1667, 0.0695], ["Ga", 0.0, 0.5, 0.1116], ["Ga", 0.1667, 0.8333, 0.1116], ["Ga", 0.0, 0.0, 0.1116], ["Ga", 0.1667, 0.3333, 0.1116], ["Ga", 0.3333, 0.6667, 0.1116], ["Ga", 0.3333, 0.1667, 0.1116], ["Ga", 0.5, 0.5, 0.1116], ["Ga", 0.6667, 0.8333, 0.1116], ["Ga", 0.5, 0.0, 0.1116], ["Ga", 0.6667, 0.3333, 0.1116], ["Ga", 0.8333, 0.6667, 0.1116], ["Ga", 0.8333, 0.1667, 0.1116], ["N", 0.1667, 0.6667, 0.1253], ["N", 0.3333, 1.0, 0.1253], ["N", 0.1667, 0.1667, 0.1253], ["N", 0.3333, 0.5, 0.1253], ["N", 0.5, 0.8333, 0.1253], ["N", 0.5, 0.3333, 0.1253], ["N", 0.6667, 0.6667, 0.1253], ["N", 0.8333, 1.0, 0.1253], ["N", 0.6667, 0.1667, 0.1253], ["N", 0.8333, 0.5, 0.1253], ["N", 0.0, 0.8333, 0.1253], ["N", 1.0, 0.3333, 0.1253], ["Ga", 0.1667, 0.6667, 0.1674], ["Ga", 0.3333, 1.0, 0.1674], ["Ga", 0.1667, 0.1667, 0.1674], ["Ga", 0.3333, 0.5, 0.1674], ["Ga", 0.5, 0.8333, 0.1674], ["Ga", 0.5, 0.3333, 0.1674], ["Ga", 0.6667, 0.6667, 0.1674], ["Ga", 0.8333, 1.0, 0.1674], ["Ga", 0.6667, 0.1667, 0.1674], ["Ga", 0.8333, 0.5, 0.1674], ["Ga", 0.0, 0.8333, 0.1674], ["Ga", 1.0, 0.3333, 0.1674], ["N", 0.0, 0.5, 0.1811], ["N", 0.1667, 0.8333, 0.1811], ["N", 0.0, 0.0, 0.1811], ["N", 0.1667, 0.3333, 0.1811], ["N", 0.3333, 0.6667, 0.1811], ["N", 0.3333, 0.1667, 0.1811], ["N", 0.5, 0.5, 0.1811], ["N", 0.6667, 0.8333, 0.1811], ["N", 0.5, 0.0, 0.1811], ["N", 0.6667, 0.3333, 0.1811], ["N", 0.8333, 0.6667, 0.1811], ["N", 0.8333, 0.1667, 0.1811], ["Ga", 0.0, 0.5, 0.2231], ["Ga", 0.1667, 0.8333, 0.2231], ["Ga", 0.0, 0.0, 0.2231], ["Ga", 0.1667, 0.3333, 0.2231], ["Ga", 0.3333, 0.6667, 0.2231], ["Ga", 0.3333, 0.1667, 0.2231], ["Ga", 0.5, 0.5, 0.2231], ["Ga", 0.6667, 0.8333, 0.2231], ["Ga", 0.5, 0.0, 0.2231], ["Ga", 0.6667, 0.3333, 0.2231], ["Ga", 0.8333, 0.6667, 0.2231], ["Ga", 0.8333, 0.1667, 0.2231], ["N", 0.1667, 0.6667, 0.2369], ["N", 0.3333, 1.0, 0.2369], ["N", 0.1667, 0.1667, 0.2369], ["N", 0.3333, 0.5, 0.2369], ["N", 0.5, 0.8333, 0.2369], ["N", 0.5, 0.3333, 0.2369], ["N", 0.6667, 0.6667, 0.2369], ["N", 0.8333, 1.0, 0.2369], ["N", 0.6667, 0.1667, 0.2369], ["N", 0.8333, 0.5, 0.2369], ["N", 0.0, 0.8333, 0.2369], ["N", 1.0, 0.3333, 0.2369], ["H", 0.3333, 1.0, 0.2588], ["H", 0.1667, 0.1667, 0.2588], ["H", 0.3333, 0.5, 0.2588], ["H", 0.5, 0.8333, 0.2588], ["H", 0.6667, 0.6667, 0.2588], ["H", 0.6667, 0.1667, 0.2588], ["H", 0.8333, 0.5, 0.2588], ["H", 0.0, 0.8333, 0.2588], ["H", 1.0, 0.3333, 0.2588], ["O", 0.4015, 0.7116, 0.7947], ["Zr", 0.9343, 0.4609, 0.7812], ["Zr", 0.6699, 0.1996, 0.9294], ["Zr", 0.6243, 0.6263, 0.9349], ["Nd", 0.1971, 0.2121, 0.6762], ["Nd", 0.963, 0.6641, 0.9297], ["O", 0.6611, 0.3187, 0.959], ["Nd", 0.627, 0.7308, 0.8029], ["O", 0.4423, 0.4497, 0.91], ["O", 0.3049, 0.3251, 0.8637], ["O", 0.8438, 0.3311, 0.6941], ["Nd", 0.6412, 0.1896, 0.6685], ["Zr", 0.0454, 0.0222, 0.8979], ["O", 0.3926, 0.171, 0.8133], ["O", 0.8037, 0.7947, 0.8381], ["O", 0.0749, 0.8834, 0.7114], ["O", 0.5952, 0.326, 0.8526], ["O", 0.3269, 0.8441, 0.9131], ["N", 0.7649, 0.7325, 0.6391], ["O", 0.3554, 0.6748, 0.9616], ["Zr", 0.5405, 0.4903, 0.7369], ["O", 0.9841, 0.9996, 0.959], ["O", 0.37, 0.9823, 0.7585], ["N", 0.101, 0.3442, 0.6999], ["O", 0.0264, 0.007, 0.6481], ["N", 0.4063, 0.4485, 0.7035], ["O", 0.4909, 0.2948, 0.755], ["O", 0.2494, 0.147, 0.9116], ["O", 0.4844, 0.1366, 0.9089], ["O", 0.1964, 0.8357, 0.6433], ["Nd", 0.9186, 0.2007, 0.7328], ["O", 0.2785, 0.9266, 0.8439], ["O", 0.333, 0.7108, 0.7163], ["Nd", 0.711, 0.5685, 0.859], ["O", 0.3374, 0.1604, 0.9629], ["O", 0.0411, 0.6278, 0.6985], ["Nd", 0.6687, 0.8688, 0.8721], ["O", 0.8382, 0.8899, 0.9044], ["O", 0.1977, 0.2945, 0.7998], ["N", 0.8371, 0.1877, 0.9566], ["O", 0.6586, 0.823, 0.9588], ["O", 0.1746, 0.3377, 0.959], ["O", 0.9272, 0.2065, 0.84], ["Nd", 0.0018, 0.7749, 0.6674], ["O", 0.9446, 0.6321, 0.8611], ["Zr", 0.2418, 0.5177, 0.794], ["Zr", 0.2626, 0.4987, 0.7228], ["O", 0.096, 0.0544, 0.8552], ["O", 0.0124, 0.5278, 0.6414], ["Zr", 0.9977, 0.3662, 0.6636], ["O", 0.8223, 0.9751, 0.7118], ["O", 0.2032, 0.4674, 0.8405], ["O", 0.8161, 0.4012, 0.8164], ["O", 0.6616, 0.3743, 0.6424], ["O", 0.609, 0.0728, 0.7165], ["O", 0.5745, 0.7978, 0.6822], ["Nd", 0.9843, 0.4511, 0.8566], ["O", 0.9343, 0.2748, 0.7809], ["O", 0.7753, 0.3414, 0.7484], ["Zr", 0.2931, 0.9875, 0.9324], ["O", 0.1608, 0.4692, 0.898], ["Zr", 0.8281, 0.0106, 0.9399], ["Nd", 0.168, 0.7704, 0.739], ["O", 0.9959, 0.1681, 0.9123], ["Zr", 0.8543, 0.4961, 0.7169], ["Nd", 0.9212, 0.8845, 0.7466], ["Zr", 0.5649, 0.1579, 0.7506], ["Nd", 0.25, 0.1463, 0.7727], ["Zr", 0.782, 0.1112, 0.8051], ["O", 0.4878, 0.0006, 0.959], ["O", 0.6246, 0.5148, 0.8058], ["Nd", 0.0478, 0.8354, 0.8326], ["O", 0.513, 0.9854, 0.6432], ["N", 0.6978, 0.5271, 0.705], ["Nd", 0.3598, 0.777, 0.6663], ["O", 0.6246, 0.9432, 0.8287], ["O", 0.7376, 0.5945, 0.9074], ["O", 0.0735, 0.1222, 0.7433], ["O", 0.0128, 0.5065, 0.9573], ["O", 0.3739, 0.6307, 0.6382], ["N", 0.6207, 0.1421, 0.7911], ["O", 0.157, 0.8382, 0.9608], ["Zr", 0.466, 0.8257, 0.935], ["O", 0.085, 0.9102, 0.7833], ["O", 0.0967, 0.5804, 0.808], ["Zr", 0.0166, 0.3553, 0.9312], ["Nd", 0.4158, 0.9311, 0.8082], ["Zr", 0.3256, 0.311, 0.9409], ["Nd", 0.5726, 0.5169, 0.6638], ["Zr", 0.3538, 0.5164, 0.879], ["O", 0.8561, 0.3476, 0.9064], ["Zr", 0.1315, 0.2517, 0.8388], ["O", 0.1006, 0.8809, 0.9075], ["O", 0.5182, 0.6387, 0.8525], ["O", 0.1321, 0.5137, 0.7563], ["Zr", 0.595, 0.3226, 0.8102], ["O", 0.4925, 0.4764, 0.9633], ["O", 0.1401, 0.3244, 0.642], ["Nd", 0.7878, 0.9464, 0.6635], ["O", 0.9394, 0.6185, 0.7546], ["O", 0.7733, 0.9691, 0.7764], ["N", 0.8307, 0.1774, 0.6469], ["O", 0.5152, 0.7059, 0.9072], ["Nd", 0.3749, 0.1511, 0.8661], ["O", 0.6538, 0.6986, 0.7508], ["O", 0.6585, 0.0008, 0.9137], ["Nd", 0.5854, 0.8482, 0.7283], ["O", 0.365, 0.2453, 0.644], ["O", 0.3625, 0.4877, 0.7598], ["O", 0.802, 0.6651, 0.9605]]}, "definitions": "The barrier for holes is the channel's valence edge less the insulator's, and that for electrons is the insulator's conduction edge less the channel's. By our own rule, the glass's valence edge passes over one filled level for every 20 anions, which in oxides usually puts it 0.2 to 0.7 eV under the highest, and with nitrogen can put it further. Its conduction edge passes over up to as many empty levels that are spread over fewer than ten atoms.", "run_times": ["r²SCAN and HSE06 on the channel's crystal in our DFT code (4 atoms): 11 s on 16 vCPUs (Intel Xeon).", "melt, quench and vibrations of the glass with PET-MAD, 6 runs (96 atoms): 1,385 to 1,803 s each on 4 vCPUs (AMD EPYC).", "r²SCAN relaxation of the glass in our DFT code, 6 runs (96 atoms): 345 to 638 s each on 16 vCPUs (AMD EPYC, Intel Xeon).", "levels of the glass in our DFT code, once with HSE06 and twice with dielectric-dependent PBE0, 6 runs (96 atoms): 207 to 460 s each on 16 vCPUs (AMD EPYC, Intel Xeon).", "melt and quench of the insulator on the channel with PET-MAD, 10 runs (278 atoms): 1,035 to 2,094 s each on 16 vCPUs (AMD EPYC).", "r²SCAN relaxation of the stack in our DFT code, 10 runs (368 atoms): 467 to 1,259 s each on 16 vCPUs (AMD EPYC, Intel Xeon)."]}